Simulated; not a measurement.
{"step": "RuCl2(CO)3* → RuCl2(CO)2* + CO*", "covered_by": "I*, 4 in the cell, or 4.1 a nm²", "face": "CsCl-type RuSi(110)", "about": "Part of a network of reactions for the thermal atomic layer deposition of RuSi on itself. The slab was cut from the crystal at rev-vdW-DF2's lattice (a = 2.931 Å), and is 6.3 Å thick, with its lowest 50% of atoms held and Ru and Si outermost. In rev-vdW-DF2 it had the lowest surface energy of 8 endings of 5 low-index faces that aren't polar, each in its smallest cell, at chemical potentials midway between those of the film's equilibria with its two neighbouring solids. In rev-vdW-DF2's tests of this slab with Cl, CO and an adatom, a finer k-mesh than the energies' moved an energy of adsorption by up to 0.03 eV (1.5%), a wider cell (where the site was the same) by 0.02 eV (1.1%), and more held layers by 0.04 eV (2.2%), where the percentages are of those energies' mean size. The film is taken to be this form of the crystal, though it may grow in another, or be amorphous.", "method": "Plane-wave PAW DFT in our DFT code. rev-vdW-DF2 made the structures and vibrations, from starts that learned potentials proposed, and r²SCAN+rVV10, optB88-vdW and RPBE are single points on those structures. optB88-vdW is close kin to rev-vdW-DF2, so their agreement shows little. RPBE has no dispersion, so it binds large fragments too weakly, to the slab and to each other. A star marks what is adsorbed. Energies are electronic, with no zero-point energy unless they say so. PET-MAD ran with D3 dispersion. The slab is Ru32Si32, with its lowest 32 atoms held, in a cell of 0.97 nm² by 25 Å, with a dipole correction. Its k-mesh is 2×2 shifted for structures and 3×3 for energies, which are extrapolated from a Gaussian smearing of 0.2 eV. Each energy had a search for lower electronic states. rev-vdW-DF2's also tested for a magnet, and the other methods have spin only where it found one. In a bond or a structure the slab's atoms are marked (s) and the layer's (l), and z is from the slab's highest atom under the layer alone. Atoms count as bonded within 1.22 times the sum of their covalent radii plus 0.1 Å, and hollows of different stacking aren't told apart. Wavenumbers are with the slab held still, so by the reduced mass the stretch of a bond to one of its atoms is too low, by up to about half where that atom is much the lighter. The layer is held still too, so the stretch of a heavy atom's bond to one of its light atoms can be several times too low. The layer's copies are spectators, and whatever the equation names is added to them. Every structure has that same count, which stay whole on the slab but are arranged anew, and its energy is taken against the layer alone, as its own search arranged it, which needn't be the lowest way. What is added can squeeze the spectators into the rest of a small cell, which can cost more than on a wide face at this coverage. Only a metal atom that is added, bare or in a complex, may bond to spectators, and not if one of its ligands is their like. Any other bond to one counts as another species, and so as another step. Whether such a layer would form, or last at a process's temperature, isn't tested here. Each reactant and product is at its lowest found, in a cell of its own with the whole layer. But RuCl2(CO)3* was sought by landing the free molecule, so a lower form may lie behind a barrier. A path may pass through such a form, and the values still count from the given one.", "the_layer_alone_in_rev-vdW-DF2": {"copies_by_their_bonds": {"I to 2 Ru and 1 Si": 4}}, "search": "The learned potential PET-MAD began 18 scans and 40 guesses with the bonds half made, tried tops in 96 further arrangements of the spectators, and refined the lowest. DFT tried 2 of its lowest paths, and a lower one may exist. Moves between sites, of the spectators too, are taken to be faster than the step.", "known_errors": ["Against 15 barriers of small molecules on Ru, Rh, Ir and NiAl, derived from measurements (three are those of functionals that match molecular beams, one of them RPBE), the mean absolute error was 0.41 eV (46% of the mean size) in rev-vdW-DF2, 0.50 (55%) in r²SCAN+rVV10, 0.35 (39%) in optB88-vdW and 0.16 (18%) in RPBE. On average rev-vdW-DF2 put the 7 from the gas 0.56 eV (77%) too low, the 5 splittings on the surface 0.29 eV (31%) too low and the 3 recombinations 0.28 eV (22%) too high. In rev-vdW-DF2, 29 differences between them of over 0.2 eV (0.87 on average) were 58% off, and 86% had the right sign. So rev-vdW-DF2 missed our pass mark (0.2 eV and 25%, with differences under 50% off and 85% right in sign). RPBE met it. Trends between faces are barely tested. No measured case had a halogen, a precursor or a large ligand, or was on Mo or a silicide.", "In all 26 whole reactions that were checked against tabulated enthalpies (of metal halides, carbonyls and RuO₄), all four methods put the way from the gaseous precursor to the film too far uphill, by a mean 1.6 to 1.9 eV a molecule (47% to 57% of the mean size). Their spread doesn't show this error, and how it's shared among the steps is unknown.", "That check is of clean faces. Among spectators only two values were checked, water's binding among O on Ru and CO's barrier to burning among O on Rh (with 0.44 of a layer, against the measured 0.5), and the mean absolute error was 0.18 eV (20% of the mean size) in rev-vdW-DF2, 0.33 (37%) in r²SCAN+rVV10, 0.18 (21%) in optB88-vdW and 0.27 (30%) in RPBE. These are too few for a pass.", "A lower arrangement may exist. A fragment that is no step's reactant has seldom had such a start.", "Of 161 random states and tops on covered faces, a search twice as long from another seed found one lower by over 0.1 eV for 29 (18%), by 1.12 eV at most, and only a higher one for 25. It found one for 1 of the 2 that had none.", "In 14 random cases with no spin in the narrower cells, VASP's r²SCAN+rVV10 gave the saddles' heights over their two ends within 0.008 eV of this program's on average (1.0% of their mean size), and 0.04 eV at worst."], "outcome": "The top is a saddle that was converged on DFT's forces, with a negative curvature along its mode. DFT relaxations from its two sides gave the structures before and after it. Those could stop at 0.05 eV/Å, so either may be a shelf and no true minimum.", "top_above_the_reactants_eV": {"covered": {"rev-vdW-DF2": 1.48, "r²SCAN+rVV10": 1.73, "optB88-vdW": 1.58, "RPBE": 2.85, "range": "1.37 eV, 72% of their mean size (0.25 eV without RPBE)"}, "clean": {"rev-vdW-DF2": 0.51, "r²SCAN+rVV10": 0.48, "optB88-vdW": 0.44, "RPBE": 0.35}}, "top_above_the_free_molecule_eV": {"covered": {"rev-vdW-DF2": -0.29, "r²SCAN+rVV10": -0.23, "optB88-vdW": -0.37, "RPBE": 2.54, "range": "2.91 eV, 339% of their mean size (0.14 eV without RPBE)", "signs": "differ, but only by RPBE's"}, "clean": {"rev-vdW-DF2": -2.65, "r²SCAN+rVV10": -2.89, "optB88-vdW": -2.65, "RPBE": -0.83}}, "rise_of_the_top_from_the_clean_face_eV": {"rev-vdW-DF2": 2.36, "r²SCAN+rVV10": 2.66, "optB88-vdW": 2.29, "RPBE": 3.37, "range": "1.08 eV, 40% of their mean size (0.37 eV without RPBE)", "signs": "agree"}, "entrance": "PET-MAD pressed the molecule through the layer onto the slab and lifted it off in several ways, and DFT relaxed only the highest point of the lowest one or two, with the height of its centre held and springs that keep its bonds from stretching far, which can raise it. A point whose layer then moved by over 0.8 Å is passed over, so the easiest way in may be lower. It lay 5.5 Å from the slab, and at -0.23 eV against the free molecule in rev-vdW-DF2. So no clear barrier over the gas was seen, but the potential may hide one further in.", "rates": {"about": "By transition-state theory, at kT/h over the highest in free energy of the top and the two sides, with no tunnelling, diffusion or count of equivalent paths. Where two fragments meet, a constant is per site, and is to be multiplied by both coverages. The adsorbate's atoms vibrate harmonically on a rigid slab, with imaginary modes and those under 50 cm⁻¹ raised to that, which understates the entropy of what is loosely bound. They leave out the layer's own vibrations and the entropy of its arrangements. The products apart have no energy here, so no rise to them is counted.", "°C": [200, 300, 400], "forward": {"rev-vdW-DF2_zero_point_change_to_the_top_eV": -0.03, "rev-vdW-DF2_prefactor_over_the_top_at_300_°C_per_s": "3.7e+10", "log10_rate_constant_per_s": {"rev-vdW-DF2": [-4.9, -2.2, -0.3], "r²SCAN+rVV10": [-7.5, -4.4, -2.1], "optB88-vdW": [-5.9, -3.0, -1.0], "RPBE": [-19.4, -14.2, -10.5], "range": [14.5, 12.0, 10.2], "range_without_RPBE": [2.6, 2.2, 1.8]}}, "from_the_gas": {"about": "Of an ideal gas that is trapped at every collision, and then either leaves or takes this step, on 15 sites a nm². It assumes a free way to where the path begins, which may be a ready hole in the layer, so the real chance may be orders of magnitude lower.", "collisions_per_site_and_s_at_10_Pa": [5000.0, 4600.0, 4200.0], "log10_chance_per_collision_if_the_way_in_is_free": {"rev-vdW-DF2": [-4.9, -5.3, -5.5], "r²SCAN+rVV10": [-5.4, -5.7, -5.9], "optB88-vdW": [-4.0, -4.6, -4.9], "RPBE": [-35.0, -30.2, -26.7], "range": [31.0, 25.6, 21.8], "range_without_RPBE": [1.4, 1.1, 1.0]}}}, "in_rev-vdW-DF2": {"apart": {"RuCl2(CO)3*": "Cl to 1 Ru; Ru to a spectator's I"}, "along_the_path": {"before": {"eV_against_the_top_on_the_structures_mesh": -0.34, "parting_Ru1–C2_Å": 2.01, "bonded": "Ru to 2 Ru and 1 Si; C to 1 Ru (×2); Cl to 1 Ru; Cl to 1 Si"}, "top": {"eV_against_the_top_on_the_structures_mesh": 0.0, "parting_Ru1–C2_Å": 2.7, "bonded": "Ru to 1 Ru and 2 Si; C to 1 Ru (×2); Cl to 1 Ru; Cl to 1 Si"}, "after": {"eV_against_the_top_on_the_structures_mesh": -0.57, "parting_Ru1–C2_Å": 3.7, "bonded": "Ru to 1 Ru and 2 Si; C to 1 Ru (×2); Cl to 1 Ru; Cl to 1 Si; Ru to a spectator's I"}}, "at_the_top": {"bonds_to_the_slab_Å": {"Ru1–Si(s)": [2.42, 3.02], "Ru1–Ru(s)": [2.83], "C2–Ru(s)": [1.92], "C6–Ru(s)": [2.13], "Cl8–Ru(s)": [2.49], "Cl9–Si(s)": [2.28]}, "own_bonds_Å": {"C2–O3": 1.16, "Ru1–C4": 1.92, "C4–O5": 1.15, "Ru1–C6": 1.94, "C6–O7": 1.19, "Ru1–Cl8": 2.66, "Ru1–Cl9": 2.46}, "bader_charge_e": -1.29, "bader_charges_e": {"Ru1": 0.52, "C2": 0.85, "O3": -1.12, "C4": 0.99, "O5": -1.08, "C6": 0.74, "O7": -1.12, "Cl8": -0.49, "Cl9": -0.57}, "work_function_eV": {"the_layer_alone": 4.88, "with_it": 5.41}, "wavenumbers_cm-1": "49i 60 71 108 116 127 149 156 162 173 185 192 206 229 252 349 386 404 412 439 441 463 519 538 1748 1909 2012", "to_the_nearest_spectators_Å": ["O7–I(l) 3.04", "O7–I(l) 3.06", "C2–I(l) 3.35"], "structure_Å": "Ru1 0.00 0.00 2.16; C2 -0.27 2.69 2.07; O3 -0.48 3.11 3.14; C4 0.24 0.51 3.99; O5 0.37 0.83 5.09; C6 -1.89 0.43 2.11; O7 -2.71 0.70 2.93; Cl8 2.64 0.27 2.33; Cl9 -0.91 -2.17 2.86; Si(s) 0.78 0.06 -0.13; Si(s) -0.99 -2.38 0.59; Ru(s) -1.83 0.16 0.00; Ru(s) -0.08 2.48 0.18; Ru(s) 3.30 0.10 -0.07; I(l) -4.58 -1.63 2.39; I(l) -3.91 3.44 2.30; I(l) 2.59 4.37 2.53"}}, "notes": ["RuCl2(CO)3* is bound differently on the clean face (Ru to 2 Ru and 1 Si; C to 1 Ru (×2); Cl to 1 Ru (×2)), so the two faces' values are of unlike states."], "run_times": ["a search for a fragment's layers with the learned potential PET-MAD (74 atoms): 927 s on 16 vCPUs (AMD EPYC).", "anneals by molecular dynamics, and relaxations with a learned potential, and not DFT (68 atoms): 90 s on one shared H100.", "relaxations with a learned potential, and not DFT (68 atoms): 1 s on one shared H100.", "rev-vdW-DF2 relaxation of a slab in our DFT code, 5 runs (68 atoms): 54 to 96 s each on 16 vCPUs (AMD EPYC).", "rev-vdW-DF2 single point on a slab in our DFT code, with a search for lower electronic states, 4 runs (68 to 77 atoms): 21 to 442 s each on 16 vCPUs (AMD EPYC, Intel Xeon).", "a search for a fragment's poses with the learned potential PET-MAD (73 atoms): 981 s on 16 vCPUs (AMD EPYC).", "a search for a step's saddles with the learned potential PET-MAD, 2 runs (73 to 77 atoms): 1,305 to 1,391 s each on 16 vCPUs (AMD EPYC).", "a search for a fragment's poses among spectators with the learned potential PET-MAD (77 atoms): 577 s on 16 vCPUs (AMD EPYC).", "rev-vdW-DF2 search for a saddle and its ends in our DFT code, with the learned potential PET-MAD choosing the steps (77 atoms): 728 s on 16 vCPUs (AMD EPYC).", "r²SCAN+rVV10 single point on a slab in our DFT code, with a search for lower electronic states, 2 runs (68 to 77 atoms): 83 to 99 s each on 16 vCPUs (AMD EPYC).", "optB88-vdW single point on a slab in our DFT code, with a search for lower electronic states, 2 runs (68 to 77 atoms): 44 to 61 s each on 16 vCPUs (Intel Xeon).", "RPBE single point on a slab in our DFT code, with a search for lower electronic states, 2 runs (68 to 77 atoms): 24 to 36 s each on 16 vCPUs (AMD EPYC).", "rev-vdW-DF2 force constants of an adsorbate by finite differences in our DFT code, 2 runs (77 atoms): 371 to 373 s each on 16 vCPUs (AMD EPYC, Intel Xeon)."]}